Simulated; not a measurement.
{"material": "amorphous SiO₂/largely crystalline HfO₂ with an oxide layer of Zr, at 3.6×10¹⁴ cations/cm²", "family": "thinner and thicker dipole layers between amorphous silica and largely crystalline hafnia", "design": {"dopant": "Zr", "codopant": null, "share": 50, "cations": 4}, "added_cations_1e14_per_cm2": {"Zr": 3.63}, "method": "Learned potentials made this structure. NEP89 quenched the two films, and PET-MAD relaxed them, and then, with every mass set to 25 u, melted the middle of the stack at 5000 K, held it at 3200 K for 4.5 ps, cooled it to 1400 K in 9 ps and then to 100 K, and relaxed it. r²SCAN at 500 eV (PAW, Γ point, dipole correction) then relaxed it for up to 12 steps, towards 0.12 eV/Å. Atoms tagged 0 stayed where the potentials put them, and those tagged 2 moved as one body. The undoped stacks' and crystalline oxides' values were calculated beforehand in the DFT code, with the same PAW files. A threshold shift is the vacuum step of a blank, which is the same stack with a layer of HfO₂, less this stack's. The blank's layer has as many cations as this one. What HSE06 adds to the blank is taken from a blank with eight. No cell was tested for whether bonds still join the silica to the hafnia.", "check_against_measurements": "At this dose the method failed its check. With La, Al and Y, mean shifts from the blank were 0.165 V off, where predicting no shift gives 0.166, though the three came out in the measured order. From the stack with no layer, which wasn't the check's zero, they were 0.05 V off. The measured values were interpolated or scaled from other doses, and the other elements and quantities are unchecked at this one. No measured shift was compared for Zr.", "limits": "There is no silicon channel, gate metal or fixed charge, and the layer was put at the interface by hand. The potentials have no explicit long-range electrostatics. PET-MAD's energies favour large dipoles more than r²SCAN's do, so it probably exaggerates differences between layers. The slab's free faces can set its gap. The melt's height is fixed by an assumed volume for each oxide, which the added thickness mostly repeats.", "note": "This is one small glass. Its step scatters from glass to glass by 0.6 to 1.2 V, depending on the layer, so only the mean of many is a prediction. A state's shares are as the DFT code divides it among the atoms, and another division would give other shares.", "zero_of_the_shifts": "The blank only adds HfO₂ to HfO₂, which should shift nothing, yet its vacuum step lies 0.21 ± 0.05 V from that of the stack with no layer, for an unknown cause. So the zero of these shifts is unsure by about that much, and those from the blank were mostly more negative than the measured ones. This layer's mean shift is negative from the blank and positive from the stack with no layer, so the calculation doesn't show which way it moves a threshold.", "threshold_shift_of_all_cells_V": {"mean": -0.005, "standard_error": 0.066, "cells": 126, "mean_from_the_stack_with_no_layer": 0.207}, "r2SCAN": {"vacuum_step_hafnia_less_silica_eV": -1.493, "slab_gap_eV": 4.32, "highest_filled_state_shares": {"Si": 0.01, "O": 0.94, "Hf": 0.02, "Zr": 0.03}, "lowest_empty_state_shares": {"Si": 0.0, "O": 0.41, "Hf": 0.49, "Zr": 0.09}, "threshold_shift_V": -0.446, "largest_force_left_eV_per_angstrom": 3.017, "dopants": {"Zr": {"effective_coordination_number": 5.05, "oxygen_bond_angstrom": 2.066, "share_of_its_oxygens_on_Si": 0.37, "share_of_its_oxygens_on_Hf": 0.68}}, "Si_O_Si_bridges": 44, "oxygens_on_one_Si": 9, "O_O_bonds": 0}, "structure_from_the_learned_potentials": {"cell_angstrom": [10.5, 10.5, 28.0], "elements": "Si O O Si O O O O O O O O O O Si O O O O Si O Si O Si O O O Si O O Si O Si Si O O O O O Si O O Si Si Si Si Si O O O O O O Si Si O O O Si Si Si Si O O O O O O Si Si O O O O O Hf O O Hf Hf O O O Hf Hf O Hf O Hf O O Hf O O O O O O O O O O Hf Hf O Hf O Hf Hf Hf O O Hf O O O O O O O O Hf O O O O O O Hf O O Hf O Hf Hf O Hf O Hf Hf Hf O O O Zr O Zr O O Zr O O O Zr O O", "tags": "011000001100101101111111010100100110011011101011111001101100001100000110122221121212221222111222221221211121111121112211121121211222111122212122111111111111", "positions_angstrom": [[5.218, 5.362, 8.042], [0.154, 4.052, 11.966], [7.98, 3.881, 9.303], [4.324, 3.213, 6.153], [1.137, 1.319, 5.969], [6.629, 0.207, 6.171], [0.399, 10.289, 8.123], [4.559, 6.758, 7.483], [10.378, 3.428, 9.346], [1.954, 0.522, 12.812], [2.836, 3.386, 5.511], [2.194, 7.564, 6.699], [0.914, 8.157, 9.884], [7.838, 1.337, 8.288], [1.42, 2.999, 9.421], [7.57, 4.962, 11.912], [4.456, 1.588, 6.282], [9.099, 9.315, 9.866], [5.347, 6.584, 11.776], [7.861, 1.168, 12.277], [5.654, 5.352, 9.619], [4.396, 9.785, 9.479], [3.432, 10.428, 10.572], [5.297, 2.457, 11.498], [0.028, 6.51, 5.55], [8.384, 10.138, 12.329], [10.154, 7.907, 7.704], [0.256, 7.026, 10.846], [5.563, 3.87, 5.277], [4.366, 4.037, 7.575], [2.608, 1.011, 11.423], [4.326, 9.26, 6.33], [7.028, 4.199, 5.979], [9.398, 4.675, 9.097], [9.909, 7.891, 11.941], [3.38, 8.829, 8.695], [7.637, 2.713, 6.187], [5.459, 8.936, 10.336], [3.788, 2.053, 11.793], [1.472, 2.885, 6.247], [1.457, 6.3, 11.598], [7.465, 7.891, 11.39], [5.891, 8.088, 11.639], [0.607, 7.782, 6.38], [1.642, 4.686, 11.742], [0.201, 0.11, 6.502], [8.727, 8.854, 11.391], [5.261, 4.005, 11.873], [1.575, 1.662, 10.33], [6.268, 1.523, 12.47], [4.024, 9.766, 14.786], [1.792, 2.91, 7.839], [9.182, 0.542, 6.19], [6.08, 5.241, 11.234], [7.535, 2.328, 9.54], [9.522, 5.233, 7.6], [5.958, 2.293, 10.004], [2.21, 4.14, 10.304], [10.381, 8.952, 8.936], [7.81, 1.194, 6.687], [5.103, 0.162, 6.723], [3.623, 8.076, 7.269], [9.784, 5.955, 10.054], [8.332, 1.798, 10.86], [5.194, 0.178, 8.331], [0.514, 9.245, 5.666], [6.644, 5.122, 7.274], [0.252, 3.848, 5.774], [9.777, 5.136, 6.013], [4.905, 8.387, 14.448], [2.446, 4.548, 13.098], [8.309, 4.967, 5.291], [1.243, 7.0, 15.642], [5.434, 8.465, 20.898], [5.435, 5.746, 20.714], [1.937, 7.001, 22.296], [1.936, 5.747, 20.714], [7.21, 1.868, 18.88], [7.224, 3.393, 17.585], [5.432, 1.745, 22.287], [8.91, 7.484, 16.941], [3.682, 0.452, 22.652], [0.1, 4.679, 19.087], [7.183, 9.583, 21.184], [0.184, 4.338, 21.202], [1.931, 3.22, 20.905], [5.322, 0.711, 15.42], [7.18, 2.893, 22.722], [8.931, 1.746, 22.29], [8.934, 3.224, 20.909], [3.839, 4.611, 15.43], [1.922, 0.435, 18.568], [8.87, 4.596, 17.16], [7.183, 8.147, 22.718], [1.927, 0.497, 20.701], [8.938, 5.752, 20.72], [8.93, 0.498, 20.701], [1.936, 8.468, 20.898], [0.448, 7.104, 18.332], [0.181, 2.892, 22.723], [5.432, 0.495, 20.7], [7.286, 4.657, 19.151], [3.684, 4.335, 21.194], [0.275, 8.364, 16.623], [1.772, 4.285, 17.008], [5.241, 5.968, 18.644], [3.685, 8.149, 22.717], [1.907, 5.711, 18.578], [9.035, 6.041, 18.541], [10.469, 3.346, 16.644], [3.409, 1.717, 15.496], [3.49, 1.782, 18.311], [5.434, 6.999, 22.297], [1.76, 9.914, 16.821], [3.672, 4.444, 19.029], [3.707, 9.923, 19.124], [7.18, 0.451, 22.657], [3.687, 5.704, 22.669], [3.554, 6.836, 18.144], [5.625, 2.172, 16.842], [8.684, 2.084, 16.693], [3.685, 9.584, 21.18], [6.055, 8.086, 15.552], [0.042, 9.722, 14.898], [7.185, 5.704, 22.674], [5.599, 4.605, 17.232], [8.935, 8.47, 20.906], [0.31, 1.827, 18.159], [9.005, 0.711, 18.58], [5.434, 3.22, 20.903], [0.192, 5.705, 22.677], [1.93, 1.745, 22.289], [6.897, 7.112, 18.418], [5.291, 0.742, 18.653], [7.195, 8.64, 17.176], [5.592, 10.113, 17.044], [0.186, 9.586, 21.182], [0.179, 0.451, 22.658], [8.937, 7.002, 22.302], [9.136, 0.664, 15.198], [7.183, 4.338, 21.199], [5.582, 8.838, 13.021], [3.682, 2.893, 22.718], [0.189, 8.148, 22.716], [3.832, 3.416, 16.972], [7.174, 0.399, 14.835], [2.602, 5.813, 14.645], [0.12, 9.897, 19.066], [8.871, 10.01, 16.91], [9.076, 4.013, 13.045], [0.485, 1.78, 15.346], [7.257, 9.796, 18.994], [3.846, 7.222, 14.196], [1.943, 0.39, 14.864], [8.725, 1.989, 13.404], [9.851, 4.22, 14.781]]}, "structure_after_r2SCAN": {"cell_angstrom": [10.5, 10.5, 28.0], "elements": "Si O O Si O O O O O O O O O O Si O O O O Si O Si O Si O O O Si O O Si O Si Si O O O O O Si O O Si Si Si Si Si O O O O O O Si Si O O O Si Si Si Si O O O O O O Si Si O O O O O Hf O O Hf Hf O O O Hf Hf O Hf O Hf O O Hf O O O O O O O O O O Hf Hf O Hf O Hf Hf Hf O O Hf O O O O O O O O Hf O O O O O O Hf O O Hf O Hf Hf O Hf O Hf Hf Hf O O O Zr O Zr O O Zr O O O Zr O O", "tags": "011000001100101101111111010100100110011011101011111001101100001100000110122221121212221222111222221221211121111121112211121121211222111122212122111111111111", "positions_angstrom": [[5.218, 5.362, 8.042], [0.165, 3.917, 11.793], [7.955, 3.843, 9.338], [4.324, 3.213, 6.153], [1.137, 1.319, 5.969], [6.629, 0.207, 6.171], [0.399, 10.289, 8.123], [4.559, 6.758, 7.483], [10.331, 3.381, 9.283], [1.871, 0.528, 12.558], [2.836, 3.386, 5.511], [2.194, 7.564, 6.699], [0.916, 8.13, 9.873], [7.838, 1.337, 8.288], [1.379, 2.995, 9.376], [7.608, 5.164, 11.816], [4.456, 1.588, 6.282], [9.13, 9.322, 9.906], [5.397, 6.668, 11.795], [7.654, 1.203, 12.557], [5.634, 5.413, 9.613], [4.446, 9.754, 9.451], [3.6, 10.434, 10.611], [5.169, 2.576, 11.368], [0.028, 6.51, 5.55], [8.702, 10.344, 12.391], [10.154, 7.907, 7.704], [0.236, 7.021, 10.84], [5.563, 3.87, 5.277], [4.366, 4.037, 7.575], [2.606, 1.029, 11.24], [4.326, 9.26, 6.33], [7.028, 4.199, 5.979], [9.365, 4.648, 9.088], [9.937, 7.9, 11.96], [3.38, 8.829, 8.695], [7.637, 2.713, 6.187], [5.556, 8.849, 10.18], [3.632, 2.239, 11.591], [1.472, 2.885, 6.247], [1.376, 6.244, 11.648], [7.477, 8.178, 11.664], [5.878, 8.185, 11.614], [0.607, 7.782, 6.38], [1.633, 4.619, 11.686], [0.201, 0.11, 6.502], [8.827, 8.997, 11.486], [5.32, 4.085, 11.866], [1.574, 1.579, 10.124], [5.981, 1.602, 12.48], [3.916, 10.096, 14.556], [1.792, 2.91, 7.839], [9.182, 0.542, 6.19], [6.097, 5.337, 11.204], [7.457, 2.292, 9.569], [9.522, 5.233, 7.6], [5.827, 2.37, 9.895], [2.186, 4.145, 10.221], [10.381, 8.952, 8.936], [7.81, 1.194, 6.687], [5.103, 0.162, 6.723], [3.623, 8.076, 7.269], [9.772, 5.933, 10.055], [7.995, 1.721, 10.989], [5.194, 0.178, 8.331], [0.514, 9.245, 5.666], [6.644, 5.122, 7.274], [0.252, 3.848, 5.774], [9.777, 5.136, 6.013], [4.521, 8.582, 14.246], [2.422, 4.475, 13.04], [8.309, 4.967, 5.291], [1.366, 7.198, 16.105], [5.386, 8.76, 20.302], [5.387, 6.041, 20.118], [1.889, 7.295, 21.7], [1.888, 6.042, 20.118], [7.104, 2.163, 18.309], [7.179, 3.701, 17.002], [5.384, 2.04, 21.691], [8.89, 7.812, 16.46], [3.634, 0.747, 22.056], [0.069, 4.872, 18.252], [7.135, 9.878, 20.588], [0.136, 4.633, 20.605], [1.883, 3.515, 20.309], [5.381, 1.071, 14.646], [7.132, 3.187, 22.125], [8.882, 2.04, 21.694], [8.885, 3.518, 20.313], [3.981, 5.244, 14.963], [1.976, 0.896, 18.048], [8.715, 4.943, 16.496], [7.134, 8.442, 22.122], [1.879, 0.792, 20.104], [8.889, 6.046, 20.124], [8.882, 0.793, 20.105], [1.887, 8.762, 20.301], [0.169, 7.481, 18.315], [0.133, 3.187, 22.127], [5.384, 0.789, 20.104], [7.285, 4.926, 18.589], [3.635, 4.63, 20.598], [0.218, 8.824, 16.665], [1.864, 4.608, 16.262], [5.106, 6.304, 18.088], [3.637, 8.444, 22.12], [1.837, 6.197, 17.852], [8.897, 6.337, 17.986], [10.462, 3.768, 16.365], [3.493, 2.121, 14.864], [3.574, 2.146, 17.684], [5.386, 7.294, 21.7], [1.852, 10.256, 16.47], [3.559, 4.837, 18.405], [3.717, 10.277, 18.532], [7.132, 0.745, 22.061], [3.639, 5.998, 22.073], [3.508, 7.306, 17.746], [5.73, 2.545, 15.99], [8.734, 2.367, 16.284], [3.636, 9.878, 20.584], [5.694, 8.174, 15.308], [0.154, 9.943, 14.674], [7.136, 5.999, 22.078], [5.578, 4.892, 16.748], [8.886, 8.765, 20.31], [0.283, 2.16, 17.798], [8.926, 1.071, 18.033], [5.386, 3.514, 20.306], [0.144, 5.999, 22.081], [1.882, 2.04, 21.692], [6.863, 7.391, 17.933], [5.306, 1.007, 18.028], [7.106, 8.886, 16.667], [5.814, 10.561, 16.334], [0.137, 9.88, 20.586], [0.131, 0.745, 22.061], [8.888, 7.297, 21.706], [9.334, 0.909, 14.808], [7.135, 4.632, 20.603], [5.261, 9.026, 12.838], [3.633, 3.188, 22.122], [0.14, 8.443, 22.12], [3.89, 3.743, 16.247], [7.314, 0.66, 14.068], [2.269, 5.94, 14.469], [0.094, 10.142, 18.408], [8.79, 10.299, 16.447], [9.151, 4.281, 12.901], [0.53, 2.071, 15.04], [7.158, 10.08, 18.442], [3.267, 7.62, 13.989], [1.995, 0.637, 14.55], [8.634, 2.388, 13.312], [10.252, 4.788, 14.436]]}, "run_times": ["melt and quench of 2 cells with the learned potential PET-MAD, 64 runs (156 atoms): 1,876 to 5,556 s each on 4 vCPUs (AMD EPYC, Intel Xeon).", "r²SCAN relaxation, 128 runs (156 atoms): 100 to 693 s each on 16 vCPUs (AMD EPYC, Intel Xeon).", "HSE06 single point, 4 runs (156 atoms): 367 to 879 s each on 16 vCPUs (AMD EPYC, Intel Xeon)."]}